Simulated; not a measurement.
{"formula": "W0.5V0.5", "space_group": "Im-3m", "property": "random alloy", "of": {"alloy": "W1-xVx", "x": 0.5}, "method": {"name": "r²SCAN on a special quasirandom cell of 60 atoms, at 0 K and without the entropy of mixing", "program": "The DFT code, and icet 4.0 for the arrangement", "known_error": "In our tests on six alloys of two metals, the mixing energy missed the measured or fitted one by 17 meV per atom on average, and by 48 in Cu–Au."}, "notes": ["Neither end member was found to have moments, and the cell was calculated without spin.", "The distances are means over each shared site's 8 nearest atoms.", "The formation energy is relative to bcc W and bcc V."], "caution": "Some of these results are doubtful; see the notes after them.", "values": {"mixing_energy_meV_per_atom": -66.0, "interaction_parameter_eV_per_shared_site": -0.264, "formation_energy_eV_per_atom": -0.066, "density_g_per_cm3": 13.38, "volume_Å3_per_atom": 14.57, "volume_above_vegards_law_percent": 0.2, "mean_nearest_neighbour_distances_Å": {"W–W": 2.69, "W–V": 2.66, "V–V": 2.65}}, "structure": {"cell": {"a": 3.078}, "sites": [[{"W": 0.5, "V": 0.5}, "2a", 0, 0, 0]], "relaxed_in": "r²SCAN", "starting_structure": "one between the relaxed W and V, both begun in the structure of W, which is a measured one from the Crystallography Open Database"}, "ground_state": {"method": "r²SCAN", "program": "dft", "energy_above_hull_meV_per_atom": 17}, "notes_on_the_results": {"notes": ["Among measured and predicted phases the hull is of VW (Imma), and lies 83 meV per atom below the end members in this structure, from which the mixing energy is taken.", "The mixing energy takes the end members on their usual meshes, and would be −67.1 meV per atom with them on the cell's own k-points. In our tests on small cells of metals, the k-points left errors of up to 4 meV per atom in the mixing energy.", "The structure is the supercell's average, in W's symmetry, and the atoms lie up to 0.07 Å from its sites. A learned potential took the relaxation's first steps, and DFT finished it.", "The crystal lies 17 meV per atom above another structure of this formula, one from OQMD in space group Imma. That structure has a formation energy of −0.083 eV per atom and 14.5 Å³ per atom, and is listed with 4 atoms in its primitive cell. On its own mesh of k-points, that structure's gap is zero in r²SCAN."]}, "run_times": {"this_property": ["r²SCAN single point, 10 runs: from 1 s (1 atom, 9×9×9 k-mesh, spin-polarised) to 29 s (1 atom, 7,500 k-points) on 4 vCPUs, summing to 74 s.", "r²SCAN single point (60 atoms, 5×5×5 k-mesh): 15 min on 16 vCPUs (AMD EPYC).", "r²SCAN relaxation, 7 runs (1 atom): from 4 s (18×18×18 k-mesh, 4 steps) to 23 s (26×26×26 k-mesh, spin-polarised, 4 steps) on 4 vCPUs, summing to 89 s.", "r²SCAN relaxation (60 atoms, 60 k-points, 6 steps): 45 min on 16 vCPUs (AMD EPYC).", "r²SCAN single point with band energies, 2 runs (1 atom): 2 s (14×14×14 k-mesh, bands at 413 k-points) and 2 s (15×15×15 k-mesh, bands at 467 k-points) on 4 vCPUs (AMD EPYC).", "r²SCAN single point with density of states (1 atom, 21×21×21 k-mesh): 2 s on 4 vCPUs (Intel Xeon 6975P-C).", "r²SCAN+SOC single point with density of states (1 atom, 21×21×21 k-mesh): 7 s on 4 vCPUs (AMD EPYC 9R45).", "The learned potential PET-OMat, first guess at the structure, which DFT may not use (1 atom): 9 s on 4 vCPUs (AMD EPYC).", "The learned potential PET-MAD, relaxations of the shaken end members, with the choice of their supercell (60 atoms): 36 s on 4 vCPUs (AMD EPYC).", "icet and the learned potential PET-MAD, search for a special quasirandom structure, and its relaxation to start DFT from (60 atoms): 29 s on 4 vCPUs (AMD EPYC).", "Together these used 16 vCPU-hours.", "Of these, the runs added for a random alloy's supercell used 16 vCPU-hours.", "Its runs, timed or not, include those on its pure end members."]}}